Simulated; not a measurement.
{"formula": "Sr4CaFe2O6S2", "space_group": "P-4m2", "property": "a calculation that gave no result", "of": {"calculation": "magnetocrystalline anisotropy", "settings": {"functional": "r2SCAN", "self-consistent": false}}, "method": {"name": "magnetocrystalline anisotropy, for the crystal as relaxed in r²SCAN", "program": "dft"}, "notes": ["The remaining notes are on the crystal's structure and ground state.", "r²SCAN can choose the wrong magnetic order, or give one to a crystal that really has none."], "caution": "The crystal's structure or ground state is in some doubt; see the notes after the results.", "structure": {"cell": {"a": 3.898, "c": 16.733}, "sites": [["Sr", "2g", 0, 0.5, 0.2047], ["Sr", "2g", 0, 0.5, 0.4173], ["Ca", "1a", 0, 0, 0], ["Fe", "2g", 0, 0.5, 0.6775], ["O", "2e", 0, 0, 0.3021], ["O", "2f", 0.5, 0.5, 0.3023], ["O", "2g", 0, 0.5, 0.5643], ["S", "2g", 0, 0.5, 0.8877]], "relaxed_in": "r²SCAN", "starting_structure": "a calculated one from the Alexandria database"}, "ground_state": {"method": "r²SCAN", "program": "dft", "energy_above_hull_meV_per_atom": 61, "magnetic_order": "antiferromagnetic"}, "notes_on_the_results": {"notes": ["The anisotropy is not settled, since the spins' response to spin–orbit coupling comes out unstable. An unstable response may be the method's fault, or the calculated collinear order may be no minimum.", "The remaining notes are on the crystal's structure and ground state.", "Without a U, the gap in r²SCAN of a compound with moments on an open d shell can be several times too narrow."]}, "run_times": {"this_calculation": ["r²SCAN single point with force-theorem magnetic anisotropy, stopped by an error, 3 runs (30 atoms, 16 k-points, spin-polarised): 1.9 to 2.5 min each on 16 vCPUs (AMD EPYC), summing to 6.8 min."]}}